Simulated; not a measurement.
{"material": "amorphous SiO₂/largely crystalline HfO₂ with an oxide layer of 75% Tm and 25% In", "family": "dipole layers between amorphous silica and largely crystalline hafnia", "design": {"dopant": "Tm", "codopant": "In", "share": 25}, "added_cations_1e14_per_cm2": {"In": 1.81, "Tm": 5.44}, "method": "Learned potentials made this structure. NEP89 quenched the two films, and PET-MAD relaxed them, and then, with every mass set to 25 u, melted the middle of the stack at 5000 K, held it at 3200 K for 4.5 ps, cooled it to 1400 K in 9 ps and then to 100 K, and relaxed it. r²SCAN in our DFT code at 500 eV (PAW, Γ point, dipole correction) then relaxed it for up to 12 steps, towards 0.12 eV/Å. Atoms tagged 0 stayed where the potentials put them, and those tagged 2 moved as one body. The undoped stacks' and crystalline oxides' values were calculated beforehand in our DFT code, with the same PAW files. A threshold shift is the vacuum step of a blank, which is the same stack with a layer of HfO₂, less this stack's. The learned potential is poor for open 4f shells, so it melted Lu in place of Tm, and only the DFT relaxation tells the two apart. There Tm is trivalent, with its 4f electrons held in the core, so their levels are left out of the gap.", "check_against_measurements": "This method missed its check: for six elements, differences between mean shifts were 0.32 V off, where 0.25 was allowed and predicting no change gives 0.44. That supports a large change's direction, and not its size. The other quantities are unchecked. No measured shift was compared for In. No measured shift was compared for Tm.", "limits": "There is no silicon channel, gate metal or fixed charge, and the layer was put at the interface by hand. The potentials have no explicit long-range electrostatics. PET-MAD's energies favour large dipoles more than r²SCAN's do, so it probably exaggerates differences between layers. The slab's free faces can set its gap. The melt's height is fixed by an assumed volume for each oxide, which the added thickness mostly repeats.", "note": "This is one small glass. Its step scatters from glass to glass by 0.6 to 1.2 V, depending on the layer, so only the mean of many is a prediction. A state's shares are as our DFT code divides it among the atoms, and another division would give other shares.", "caution": "Some of these results are doubtful; see the notes after them.", "zero_of_the_shifts": "The blank only adds HfO₂ to HfO₂, which should shift nothing, yet its vacuum step lies 0.26 ± 0.05 V from that of the stack with no layer, for an unknown cause. So the zero of these shifts is unsure by about that much, and those from the blank were mostly more negative than the measured ones. This layer's mean shift is negative from the blank and positive from the stack with no layer, so the calculation doesn't show which way it moves a threshold.", "threshold_shift_of_all_cells_V": {"mean": -0.171, "standard_error": 0.075, "cells": 128, "mean_from_the_stack_with_no_layer": 0.094}, "r2SCAN": {"vacuum_step_hafnia_less_silica_eV": -0.871, "slab_gap_eV": 2.875, "highest_filled_state_shares": {"Si": 0.0, "O": 0.96, "Hf": 0.04, "Tm": 0.0, "In": 0.0}, "lowest_empty_state_shares": {"Si": 0.01, "O": 0.53, "Hf": 0.05, "Tm": 0.02, "In": 0.38}, "threshold_shift_V": -1.061, "largest_force_left_eV_per_angstrom": 0.094, "dopants": {"In": {"effective_coordination_number": 4.22, "oxygen_bond_angstrom": 2.095, "share_of_its_oxygens_on_Si": 0.29, "share_of_its_oxygens_on_Hf": 0.71}, "Tm": {"effective_coordination_number": 5.13, "oxygen_bond_angstrom": 2.196, "share_of_its_oxygens_on_Si": 0.28, "share_of_its_oxygens_on_Hf": 0.8}}, "Si_O_Si_bridges": 42, "oxygens_on_one_Si": 12, "O_O_bonds": 0}, "structure_from_the_learned_potentials": {"cell_angstrom": [10.5, 10.5, 29.0], "elements": "Si O O O O Si Si O O O Si O Si O O Si Si O Si Si O O O O O O O Si O O Si O O O O O O O Si O Si Si O O Si O Si O O O O Si O O O O Si O O O Si O O Si O O Si O O Si Si Si O Hf Hf O O O O O O O O Hf O Hf O O O O O Hf O Hf O Hf O O O O O Hf Hf O O Hf Hf O O O O O Hf Hf O O O O Hf Hf O O O O Hf Hf O O O O Hf Hf O O Hf Hf O Hf Hf O O O Hf O O O O Tm O O O O O O Tm O In Tm Tm O Tm Tm In O", "tags": "00000101101101110010101010110010110000110110010101101101111000011010010022122212111111222121212112212111221211122211112212211211122222211221221111111111111111111111", "positions_angstrom": [[2.89, 8.423, 5.713], [7.888, 6.806, 6.062], [8.286, 2.009, 7.04], [9.665, 8.575, 5.565], [4.387, 8.602, 5.138], [9.005, 1.827, 15.246], [6.776, 9.222, 8.595], [4.101, 3.043, 9.871], [9.011, 1.056, 16.647], [8.072, 8.752, 7.731], [8.845, 9.218, 10.677], [7.4, 1.825, 14.815], [1.938, 3.24, 6.78], [7.655, 9.998, 9.795], [9.139, 3.448, 15.482], [8.502, 6.229, 9.723], [1.843, 8.073, 8.254], [3.144, 2.26, 6.301], [9.694, 4.689, 16.387], [1.388, 6.0, 6.255], [6.543, 2.223, 10.395], [4.971, 0.527, 5.548], [2.079, 8.127, 9.817], [1.742, 9.541, 5.356], [9.26, 5.258, 10.742], [8.966, 5.626, 8.25], [9.031, 7.758, 9.955], [8.973, 4.852, 12.292], [0.643, 9.047, 7.713], [0.4, 2.81, 6.476], [0.077, 1.176, 10.092], [2.182, 4.626, 6.018], [5.828, 7.795, 12.172], [7.95, 3.556, 12.226], [7.006, 9.18, 5.303], [5.868, 2.868, 5.992], [1.496, 6.551, 7.787], [10.315, 5.756, 5.958], [2.701, 7.355, 11.107], [6.891, 6.161, 10.181], [8.16, 8.385, 6.137], [7.973, 2.262, 11.244], [7.72, 0.972, 12.158], [10.125, 0.452, 6.086], [8.85, 5.644, 6.626], [1.646, 1.61, 10.259], [0.329, 9.528, 6.176], [4.126, 6.634, 10.651], [4.987, 1.571, 8.052], [9.469, 2.23, 10.651], [2.424, 4.701, 13.679], [9.874, 1.693, 7.057], [10.198, 10.191, 10.666], [5.81, 8.33, 9.55], [2.157, 7.042, 5.278], [8.237, 5.955, 13.15], [5.678, 7.174, 10.654], [2.037, 3.918, 11.122], [0.796, 4.868, 16.29], [5.635, 9.435, 7.468], [4.702, 1.822, 6.459], [6.578, 3.609, 8.354], [3.113, 8.473, 7.33], [1.5, 4.84, 12.334], [2.406, 2.582, 15.88], [1.97, 3.516, 8.365], [2.452, 3.012, 9.865], [10.328, 1.296, 8.542], [8.047, 4.34, 6.162], [5.531, 2.64, 9.189], [7.188, 3.207, 6.884], [5.518, 9.542, 5.855], [3.51, 2.152, 22.034], [0.009, 0.681, 23.427], [2.4, 8.752, 16.228], [7.005, 2.151, 22.039], [5.254, 4.639, 23.804], [5.26, 7.08, 23.855], [9.296, 4.31, 17.934], [5.261, 9.888, 23.8], [6.836, 3.425, 18.07], [1.138, 8.974, 14.834], [6.186, 9.894, 14.097], [3.412, 9.378, 19.383], [9.966, 1.189, 14.156], [0.03, 4.194, 19.686], [0.006, 4.679, 21.847], [0.004, 7.403, 22.042], [0.014, 9.93, 21.843], [0.222, 2.326, 18.691], [1.762, 9.885, 23.798], [6.176, 1.243, 13.319], [3.506, 4.68, 21.849], [3.326, 4.73, 19.74], [0.007, 2.154, 22.041], [7.358, 4.899, 19.526], [10.059, 7.814, 17.774], [3.507, 7.4, 22.045], [8.755, 4.639, 23.803], [8.646, 3.369, 20.22], [7.011, 7.398, 22.036], [2.652, 4.735, 15.616], [4.989, 6.666, 17.146], [4.718, 4.888, 16.14], [1.761, 1.827, 23.851], [3.51, 0.681, 23.426], [5.243, 2.163, 18.789], [8.753, 7.083, 23.862], [4.318, 8.692, 17.565], [10.487, 4.484, 12.806], [8.798, 8.64, 20.19], [3.513, 9.925, 21.844], [7.008, 5.933, 23.431], [8.756, 3.269, 22.329], [5.259, 8.792, 20.149], [6.874, 6.325, 18.116], [3.55, 3.365, 18.257], [5.054, 2.707, 14.225], [7.006, 0.683, 23.43], [8.757, 8.519, 22.327], [7.232, 9.199, 17.767], [1.755, 4.635, 23.803], [8.761, 9.892, 23.795], [5.362, 1.5, 16.851], [8.299, 7.645, 16.848], [1.756, 8.516, 22.327], [2.997, 6.782, 16.156], [1.747, 8.486, 20.135], [3.757, 0.836, 19.262], [5.255, 1.832, 23.857], [5.256, 3.271, 22.329], [5.26, 8.517, 22.328], [1.751, 7.078, 23.857], [7.008, 9.929, 21.846], [0.002, 5.931, 23.433], [7.063, 9.538, 19.725], [1.822, 3.399, 20.277], [1.758, 3.269, 22.327], [3.504, 5.931, 23.434], [9.095, 5.918, 19.91], [8.755, 1.832, 23.856], [7.008, 4.676, 21.848], [10.49, 7.426, 19.621], [4.21, 0.74, 12.76], [2.065, 10.01, 17.765], [8.658, 8.691, 15.159], [1.3, 5.777, 19.396], [7.378, 7.719, 13.698], [8.791, 5.936, 15.954], [6.229, 7.641, 15.748], [1.612, 6.316, 11.689], [6.897, 0.979, 19.336], [3.731, 9.903, 15.176], [5.288, 3.749, 20.164], [6.178, 3.313, 15.911], [4.167, 6.268, 18.91], [3.369, 1.479, 14.515], [8.636, 2.06, 18.4], [5.781, 9.839, 16.29], [2.833, 8.458, 12.248], [2.069, 1.737, 17.974], [9.994, 9.657, 13.86], [4.408, 9.184, 13.135], [8.665, 8.889, 12.266]]}, "structure_after_r2SCAN": {"cell_angstrom": [10.5, 10.5, 29.0], "elements": "Si O O O O Si Si O O O Si O Si O O Si Si O Si Si O O O O O O O Si O O Si O O O O O O O Si O Si Si O O Si O Si O O O O Si O O O O Si O O O Si O O Si O O Si O O Si Si Si O Hf Hf O O O O O O O O Hf O Hf O O O O O Hf O Hf O Hf O O O O O Hf Hf O O Hf Hf O O O O O Hf Hf O O O O Hf Hf O O O O Hf Hf O O O O Hf Hf O O Hf Hf O Hf Hf O O O Hf O O O O Tm O O O O O O Tm O In Tm Tm O Tm Tm In O", "tags": "00000101101101110010101010110010110000110110010101101101111000011010010022122212111111222121212112212111221211122211112212211211122222211221221111111111111111111111", "positions_angstrom": [[2.89, 8.423, 5.713], [7.888, 6.806, 6.062], [8.286, 2.009, 7.04], [9.665, 8.575, 5.565], [4.387, 8.602, 5.138], [9.26, 1.729, 15.195], [6.776, 9.222, 8.595], [4.135, 3.052, 9.867], [9.342, 0.952, 16.586], [8.072, 8.752, 7.731], [8.889, 9.226, 10.653], [7.656, 1.678, 14.776], [1.938, 3.24, 6.78], [7.677, 9.989, 9.786], [9.3, 3.365, 15.5], [8.54, 6.236, 9.724], [1.843, 8.073, 8.254], [3.144, 2.26, 6.301], [9.936, 4.656, 16.321], [1.388, 6.0, 6.255], [6.603, 2.221, 10.384], [4.971, 0.527, 5.548], [2.103, 8.131, 9.814], [1.742, 9.541, 5.356], [9.315, 5.262, 10.729], [8.966, 5.626, 8.25], [9.077, 7.765, 9.923], [9.054, 4.84, 12.28], [0.643, 9.047, 7.713], [0.4, 2.81, 6.476], [0.132, 1.188, 10.079], [2.182, 4.626, 6.018], [5.891, 7.766, 12.168], [8.033, 3.538, 12.212], [7.006, 9.18, 5.303], [5.868, 2.868, 5.992], [1.496, 6.551, 7.787], [10.315, 5.756, 5.958], [2.748, 7.37, 11.101], [6.931, 6.166, 10.173], [8.16, 8.385, 6.137], [8.059, 2.272, 11.197], [7.887, 0.94, 12.068], [10.125, 0.452, 6.086], [8.85, 5.644, 6.626], [1.706, 1.597, 10.231], [0.329, 9.528, 6.176], [4.159, 6.631, 10.644], [4.987, 1.571, 8.052], [9.562, 2.285, 10.622], [2.579, 4.714, 13.617], [9.874, 1.693, 7.057], [10.246, 10.201, 10.64], [5.823, 8.334, 9.556], [2.157, 7.042, 5.278], [8.303, 5.927, 13.138], [5.712, 7.167, 10.654], [2.065, 3.923, 11.099], [1.03, 4.845, 16.155], [5.635, 9.435, 7.468], [4.702, 1.822, 6.459], [6.578, 3.609, 8.354], [3.113, 8.473, 7.33], [1.582, 4.85, 12.326], [2.704, 2.628, 15.88], [1.97, 3.516, 8.365], [2.486, 3.015, 9.853], [10.328, 1.296, 8.542], [8.047, 4.34, 6.162], [5.558, 2.628, 9.195], [7.188, 3.207, 6.884], [5.518, 9.542, 5.855], [3.883, 2.156, 21.968], [0.382, 0.686, 23.361], [2.639, 8.75, 16.255], [7.379, 2.156, 21.972], [5.628, 4.643, 23.737], [5.634, 7.085, 23.788], [9.606, 4.326, 17.89], [5.635, 9.893, 23.734], [7.186, 3.41, 17.974], [1.382, 8.996, 14.863], [6.363, 9.826, 14.045], [3.774, 9.38, 19.354], [10.236, 1.156, 14.075], [0.386, 4.202, 19.624], [0.38, 4.684, 21.78], [0.377, 7.407, 21.975], [0.388, 9.935, 21.776], [0.56, 2.368, 18.594], [2.135, 9.89, 23.732], [6.39, 1.177, 13.287], [3.88, 4.685, 21.782], [3.688, 4.727, 19.682], [0.381, 2.159, 21.974], [7.719, 4.892, 19.449], [10.39, 7.793, 17.696], [3.881, 7.405, 21.978], [9.129, 4.644, 23.736], [9.0, 3.361, 20.148], [7.385, 7.403, 21.969], [2.911, 4.755, 15.547], [5.278, 6.643, 17.085], [5.002, 4.882, 16.053], [2.135, 1.832, 23.784], [3.884, 0.686, 23.359], [5.613, 2.17, 18.724], [9.127, 7.088, 23.795], [4.609, 8.684, 17.516], [10.57, 4.494, 12.805], [9.166, 8.65, 20.117], [3.887, 9.93, 21.777], [7.381, 5.937, 23.364], [9.129, 3.274, 22.263], [5.633, 8.788, 20.084], [7.176, 6.303, 18.048], [3.935, 3.374, 18.207], [5.337, 2.683, 14.181], [7.38, 0.688, 23.363], [9.13, 8.523, 22.26], [7.536, 9.161, 17.704], [2.128, 4.64, 23.736], [9.135, 9.896, 23.728], [5.675, 1.51, 16.79], [8.617, 7.632, 16.781], [2.13, 8.521, 22.26], [3.257, 6.778, 16.113], [2.11, 8.466, 20.075], [4.164, 0.828, 19.216], [5.629, 1.837, 23.79], [5.63, 3.276, 22.262], [5.634, 8.522, 22.261], [2.125, 7.082, 23.79], [7.382, 9.933, 21.779], [0.376, 5.936, 23.366], [7.429, 9.539, 19.662], [2.19, 3.38, 20.195], [2.132, 3.274, 22.26], [3.878, 5.935, 23.368], [9.449, 5.927, 19.851], [9.129, 1.836, 23.79], [7.382, 4.681, 21.781], [10.837, 7.426, 19.553], [4.399, 0.723, 12.737], [2.386, 10.039, 17.777], [8.937, 8.634, 15.066], [1.648, 5.771, 19.307], [7.498, 7.74, 13.681], [9.018, 5.889, 15.885], [6.491, 7.636, 15.713], [1.657, 6.335, 11.691], [7.258, 0.972, 19.254], [3.956, 9.898, 15.173], [5.675, 3.77, 20.093], [6.53, 3.33, 15.824], [4.479, 6.286, 18.862], [3.624, 1.497, 14.515], [8.989, 2.063, 18.307], [6.047, 9.841, 16.262], [2.895, 8.486, 12.233], [2.438, 1.763, 17.995], [10.271, 9.602, 13.748], [4.501, 9.178, 13.131], [8.76, 8.869, 12.232]]}, "notes_on_the_results": {"known_limit": "Where our DFT code holds a lanthanide's 4f shell in the core, it uses pslibrary's PAW files with an added f projector. That projector was set by agreement with VASP, so a repeat in VASP isn't wholly independent. "}, "run_times": ["melt and quench of 2 cells with the learned potential PET-MAD, 64 runs (164 atoms): 2,062 to 6,628 s each on 4 vCPUs (AMD EPYC, Intel Xeon).", "r²SCAN relaxation in our DFT code, 128 runs (164 atoms): 166 to 1,168 s each on 16 vCPUs (AMD EPYC, Intel Xeon).", "HSE06 single point in our DFT code, 4 runs (164 atoms): 522 to 1,091 s each on 16 vCPUs (AMD EPYC, Intel Xeon)."]}